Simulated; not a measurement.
{"title": "A matched pair for the selective deposition of HfO₂: HfCl₄, with BuCN as the inhibitor, on W(110) and on SiO₂", "precursor": "HfCl₄ [hafnium tetrachloride]", "inhibitor": "BuCN [pentanenitrile]", "series": ["Selective deposition: HfCl₄ [hafnium tetrachloride], after each inhibitor, on two surfaces. The first is bare W(110), and the second is amorphous SiO₂ with 4.1 OH per nm²"], "method": "Plane-wave PAW DFT, on periodic slabs. Learned potentials quenched any glass and proposed the poses and paths, and r²SCAN+rVV10 refined the lowest, so it gives the structures, bond lengths and charges. The other functionals' energies are single points on those structures, with hybrids only where the slab has a gap. A lower pose or path may exist, and only a few sorts of first reaction were searched. On a layer those were up to three sorts at what is left of the surface, and one attack on the inhibitor.", "known_errors": "Such calculations failed our test of whether they predict a measured selectivity. A kinetic rule, which we fixed beforehand, turned their energies into a call of growth on one surface, on the other, or with no selectivity. It was right for 22 of 50 published cases (44%), where always saying “no selectivity” is right for 25. Of the 25 selective cases it got 6 and had 3 backwards, and it called 9 of the other 25 selective. Where all the functionals agreed it was right for 19 of 38. On 24 further cases it got 11, as does that same guess. This tests the slabs, the energies and that rule together, and says nothing of any one energy's accuracy. The simpler comparisons of rates that are given here weren't tested themselves, and neither they nor the methods' agreement should be read as a forecast of whether or where a film grows. Each surface is one small, ideal patch, which is taken to stay as it is. A rate is that of the most reactive site that was found, however scarce, so a face with few such sites can seem as reactive as one with many. Steps, grain boundaries, dirt, later reactions, the precursor's decomposition in the gas and the growth of nuclei are left out, so a ratio of first steps' rates isn't a film's selectivity. This method's transition states missed our check against measurements: r²SCAN+rVV10 put 18 of 19, mostly of small molecules on silicon and metals, lower against the gas than experiments do, and was off by 0.38 eV on average (76% of their mean size, or 3.7 decades in a rate at 250 °C), and rev-vdW-DF2 by 0.30 eV (59%). A second check judged r²SCAN+rVV10's mean errors by pass marks that we fixed beforehand. Its measurements are mostly of small molecules, and its desorptions mostly of weakly bound ones, near 200 K. The 55 free-energy barriers to desorption from metals were 22% off, mostly too high, which passes, but is no better than guessing one value for all (rev-vdW-DF2 was 30% off, mostly too low, and misses). Without Au and Ag r²SCAN+rVV10's error is 32%, which would miss. The 31 on bare oxides and graphite were 18% off, which passes (rev-vdW-DF2 was 29% off, and misses). The 20 prefactors of desorption were 1.5 decades off, mostly too high, which only just passes, but is no better than guessing one value for all. The 16 free-energy barriers to a first reaction on metals were 26% off, mostly too low, which misses (rev-vdW-DF2 was 26% off, mostly too low, and misses). The 14 free-energy barriers to a layer's decomposition on metals were 51% off, mostly too high, which misses, and is no better than guessing one value for all (rev-vdW-DF2 was 50% off, and misses). The worst was four times too high, in a perfect layer that left its fragments no free site, and 3 more layers gave no value. The 10 chances that a precursor reacts at a collision were 4.2 decades off, too high in 8, which misses, and is no better than guessing one value for all (rev-vdW-DF2 was 4.0 decades off, too high in 8, and misses). About half of those references are our estimates from the dose that saturates a face, whereas the calculation is for its best site. The 12 chances that H₂ or CH₄ reacts at a collision with a metal were 1.6 decades off, too high in 12, which passes (rev-vdW-DF2 was 1.0 decades off, too high in 10, and passes). The 43 full layers' densities were 27% off, which misses. On metals the outcome was right for 42 of 43 molecules that react on heating, and 18 of 27 that leave whole, which misses. Another 5 of its slowest cases hadn't ended. No rate was checked for a precursor of Mo, Ru or Hf, on a native oxide, or for any precursor on a layer. The SiO₂ slab isn't in its lowest form. The values here count from the slab as it was prepared, unless they say otherwise.", "definitions": "Energies are electronic ones, in eV, with no zero-point term. A binding energy, a top and a reaction energy count from the surface and the molecule apart, and are negative where they lie lower. A reaction's top is its highest saddle, or what stands in for one, and its products may lie higher still. Its barrier is that top above the whole molecule's bound state, as it's given. No barrier was searched between that state and the gas or a path's start, so the desorption barrier is taken as the binding's size. A reaction's values are those of the site where its path was followed, and its product may lie lower at another. A table of the fastest reaction's rates takes each method's own fastest at each temperature. But on a layer each reaction's way in from the gas was followed too, and gives the top where it's the harder step. A star marks what is bound to the surface, and ·H a molecule or ligand that has taken up a hydrogen.", "rates": {"about": "Rates are by transition-state theory, from each named method's energies on r²SCAN+rVV10's structures, with a value for each temperature. The spread is the range of the methods' logarithms. rev-vdW-DF2 and optB88-vdW are close kin, so their agreement shows little. Gases are ideal, with their translation, rigid rotation, symmetry number and spin. Calculated vibrations are r²SCAN+rVV10's harmonic ones, of the whole molecule and of the surface's light atoms that it engages. A small imaginary one counts as real, and any under 50 cm⁻¹ is raised to that. Vibrations from the clean face are r²SCAN+rVV10's harmonic ones for the same sort of state without the inhibitor, so they leave out any entropy that crowding takes. Estimated vibrations come from a rule of ours, which turns a gas's rigid motions into soft vibrations and is fitted to calculated ones, so their prefactors are only typical ones. On 919 calculated states, most of them outside that fit, it misses the free energy's thermal part by 12% on average (about 13-fold in a rate at 280 °C), and by far more with bulky ligands, so it's shifted to match a like calculated state where there is one. Every site is taken to cover 0.2 nm², to match the calculated one, to ignore its neighbours and to trap each molecule that strikes it while it's empty. Desorption follows from that by detailed balance. “At once” marks a constant over kT/h, about 10¹³ s⁻¹, where this theory fails and no spread is given. A reaction's rate is how fast an unreacted site is converted for good, if that were its only reaction. A product can fall back until its by-product leaves, or until a further step uses it up, which is assumed to take a second. Only the time that a site spends unreacted is counted, so a rate can exceed that step's. An H atom that splits off an arriving molecule on a metal is assumed not to return. The rate includes the wait for a molecule, so it can't exceed the collisions, and methods that all reach that limit may still differ on the barrier. Tunnelling, other conformers and a weakly bound molecule's free gliding are left out, so the spread isn't the whole error. These are single steps on an ideal face, and not rates of growth.", "celsius": [150, 250, 350], "pressures_Pa": {"precursor": 10, "inhibitor": 100}}, "surfaces": {"W(110)": {"is": "bare W(110)", "work_function_eV": {"r²SCAN+rVV10": 4.99}}, "SiO₂": {"is": "amorphous SiO₂ with 4.1 OH per nm²", "note": "This is one patch of 1.5 nm² of one glass, whose sites differ from each other and from other patches'. It has strained small rings, and hollows about 5 Å deep.", "slab's_band_edges_from_the_vacuum_eV": {"r²SCAN+rVV10": {"highest_filled": -8.15, "lowest_empty": -1.93}, "HSE06-D3(BJ)": {"highest_filled": -9.09, "lowest_empty": -1.75}}}}, "precursor_on_the_clean_surfaces": {"W(110)": {"cell": "1.13 nm², 64 atoms before the gas, 3×3 k-points and 510 eV", "whole_molecule": {"held_by": "4 bonds between its Hf and the face's W and 3 bonds between its Cl and the face's W", "shortest_distances_Å": {"its Hf to the face's W": 2.76, "its Cl to the face's W": 2.51}, "its_most_stretched_bond": "Hf–Cl, by 10%", "bader_charge_of_the_bound_molecule_e": -0.65, "binding_energy_eV": {"r²SCAN+rVV10": -3.09, "rev-vdW-DF2": -2.74, "optB88-vdW": -2.7, "spread": "0.39 eV (13%)"}, "vibrations": "calculated", "desorption": {"log10_prefactor_per_second_at_250_C": 17.4, "log10_rate_constant_per_second": {"r²SCAN+rVV10": [-18.1, -11.3, -6.7], "rev-vdW-DF2": [-14.0, -8.0, -3.9], "optB88-vdW": [-13.5, -7.6, -3.6], "spread": [4.6, 3.7, 3.1]}}}, "fastest_reaction_by_r²SCAN+rVV10_at_250_C": {"equation": "HfCl₄ → HfCl₃* + Cl*", "doubts": ["Some of these results are doubtful; see the notes after them."], "sort": "scission of its Hf–Cl bond", "lengths_at_its_top_Å": {"Hf–Cl, parting": 3.27}, "bader_charge_of_the_gas's_atoms_at_its_end_e": -1.16, "reaction_energy_eV": {"rev-vdW-DF2": -2.66, "optB88-vdW": -2.48}, "vibrations": "calculated", "log10_prefactor_per_second_at_250_C": 12.2, "notes_on_the_results": {"doubts": ["By r²SCAN+rVV10 at 250 °C its product mostly falls back, so its rate rests on the assumed further step, and would be higher if that is quicker, as when its parts move apart on the metal or one of them desorbs."]}}}, "SiO₂": {"cell": "1.45 nm², 101 atoms before the gas, 1×1 k-points and 540 eV", "whole_molecule": {"held_by": "2 bonds between its Hf and the face's O and 2 hydrogen bonds between its Cl and the face's H", "shortest_distances_Å": {"its Hf to the face's O": 2.32, "its Cl to the face's H": 2.36}, "its_most_stretched_bond": "Hf–Cl, by 6%", "bader_charge_of_the_bound_molecule_e": -0.04, "binding_energy_eV": {"r²SCAN+rVV10": -1.32, "rev-vdW-DF2": -1.03, "optB88-vdW": -1.28, "HSE06-D3(BJ)": -1.36, "ωB97M-V": -1.44, "spread": "0.41 eV (31%)"}, "vibrations": "calculated", "desorption": {"log10_prefactor_per_second_at_250_C": 17.4, "log10_rate_constant_per_second": {"r²SCAN+rVV10": [3.0, 5.7, 7.6], "rev-vdW-DF2": [6.4, 8.5, 9.9], "optB88-vdW": [3.5, 6.2, 8.0], "HSE06-D3(BJ)": [2.5, 5.4, 7.3], "ωB97M-V": [1.6, 4.6, 6.7], "spread": [4.8, 3.9, 3.2]}}}, "fastest_reaction_by_r²SCAN+rVV10_at_250_C": {"equation": "O–H* + HfCl₄ → O–HfCl₃* + HCl", "sort": "exchange of its Cl with the face's O–H", "lengths_at_its_top_Å": {"O–H, parting": 1.39, "H–Cl, forming": 1.43, "Hf–O, forming": 2.1}, "reaction_energy_with_the_by_product_in_the_gas_eV": {"r²SCAN+rVV10": -0.56, "rev-vdW-DF2": -0.43, "optB88-vdW": -0.59, "HSE06-D3(BJ)": -0.66, "ωB97M-V": -0.67, "spread": "0.24 eV (43%)"}, "desorption_barrier_of_the_by_product_eV": {"r²SCAN+rVV10": 0.5, "rev-vdW-DF2": 0.4, "optB88-vdW": 0.49, "HSE06-D3(BJ)": 0.43, "ωB97M-V": 0.49, "spread": "0.10 eV (20%)"}, "vibrations": "calculated", "log10_prefactor_per_second_at_250_C": 12.5}}}, "inhibitor_on_the_clean_surfaces": {"W(110)": {"cell": "1.13 nm², 64 atoms before the gas, 3×3 k-points and 510 eV", "whole_molecule": {"held_by": "3 bonds between its N and the face's W and 3 bonds between its C and the face's W", "shortest_distances_Å": {"its N to the face's W": 2.01, "its C to the face's W": 2.19}, "its_most_stretched_bond": "C–N, by 20%", "bader_charge_of_the_bound_molecule_e": -1.48, "binding_energy_eV": {"r²SCAN+rVV10": -4.14, "rev-vdW-DF2": -3.66, "optB88-vdW": -3.53, "spread": "0.61 eV (15%)"}, "vibrations": "calculated", "desorption": {"log10_prefactor_per_second_at_250_C": 19.0, "log10_rate_constant_per_second": {"r²SCAN+rVV10": [-30.2, -20.7, -14.4], "rev-vdW-DF2": [-24.5, -16.2, -10.5], "optB88-vdW": [-22.9, -14.8, -9.4], "spread": [7.3, 5.9, 5.0]}}}, "fastest_reaction_by_r²SCAN+rVV10_at_250_C": {"equation": "BuCN → C₅H₈N* + H*, by C–H scission", "doubts": ["Some of these results are doubtful; see the notes after them."], "sort": "scission of one of its C–H bonds", "lengths_at_its_top_Å": {"C–H, parting": 1.59}, "bader_charge_of_the_gas's_atoms_at_its_end_e": -2.42, "reaction_energy_eV": {"r²SCAN+rVV10": -4.5, "rev-vdW-DF2": -3.88, "optB88-vdW": -3.62, "spread": "0.88 eV (20%)"}, "vibrations": "calculated", "log10_prefactor_per_second_at_250_C": 12.4, "notes_on_the_results": {"doubts": ["By r²SCAN+rVV10 at 250 °C its H could return within a second, so its rate holds only if that H is carried off."]}}}, "SiO₂": {"cell": "1.45 nm², 101 atoms before the gas, 1×1 k-points and 540 eV", "whole_molecule": {"held_by": "2 hydrogen bonds between its N and the face's H", "shortest_distances_Å": {"its N to the face's H": 1.78}, "bader_charge_of_the_bound_molecule_e": 0.05, "binding_energy_eV": {"r²SCAN+rVV10": -1.25, "rev-vdW-DF2": -1.19, "optB88-vdW": -1.45, "HSE06-D3(BJ)": -1.32, "ωB97M-V": -1.25, "spread": "0.26 eV (21%)"}, "vibrations": "calculated", "desorption": {"log10_prefactor_per_second_at_250_C": 18.2, "log10_rate_constant_per_second": {"r²SCAN+rVV10": [4.6, 7.2, 9.0], "rev-vdW-DF2": [5.2, 7.7, 9.4], "optB88-vdW": [2.1, 5.2, 7.3], "HSE06-D3(BJ)": [3.7, 6.5, 8.3], "ωB97M-V": [4.6, 7.2, 8.9], "spread": [3.1, 2.5, 2.1]}}}, "fastest_reaction_by_r²SCAN+rVV10_at_250_C": {"equation": "O–H* + BuCN → O–(BuCN·H)*", "doubts": ["Some of these results are doubtful; see the notes after them."], "sort": "addition of the face's O–H across its C≡N bond", "lengths_at_its_top_Å": {"O–H, parting": 1.35, "H–N, forming": 1.16, "C–O, forming": 2.01}, "bader_charge_of_the_gas's_atoms_at_its_end_e": 0.2, "reaction_energy_eV": {"r²SCAN+rVV10": -0.51, "rev-vdW-DF2": -0.38, "optB88-vdW": -0.46, "HSE06-D3(BJ)": -0.51, "ωB97M-V": -0.38, "spread": "0.13 eV (25%)"}, "vibrations": "calculated", "log10_prefactor_per_second_at_250_C": 12.8, "notes_on_the_results": {"doubts": ["By r²SCAN+rVV10 at 250 °C its product mostly falls back, so its rate rests on the assumed further step, and would be higher if that is quicker.", "Another proposed path, which might be lower, came to nothing in DFT."]}}}}, "inhibitor_layers": {"W(110)": {"form": "a layer of C₅H₈N from BuCN, held by N–W and C–W bonds (BuCN → C₅H₈N* + ½ H₂)", "molecules_in_the_cell": 4, "molecules_per_nm2": 2.7, "height_Å": 4.2, "bonds_to_the_face": {"C–W": {"for_each_molecule": 5.0, "mean_Å": 2.33}, "N–W": {"for_each_molecule": 3.0, "mean_Å": 2.12}}, "share_of_the_face_hidden_from_above": 0.86, "widest_opening_from_above_Å": 2.5, "widest_opening_with_one_missing_Å": 3.8, "energy_of_adding_the_first_eV": {"r²SCAN+rVV10": -3.46, "rev-vdW-DF2": -3.03, "optB88-vdW": -2.81, "spread": "0.65 eV (19%)"}}, "SiO₂": {"no_layer": "No layer was built, since by r²SCAN+rVV10 the whole molecule leaves within a second even at 100 °C, and no reaction that was found would leave a lasting product within an hour at 1 kPa and up to 400 °C."}}, "precursor_on_a_full_layer": {"W(110)": {"cell": "1.48 nm², with 140 atoms in the slab and its layer, 2×2 k-points and a cutoff of 510 eV", "doubts": ["Some of these results are doubtful; see the notes after them."], "not_searched": ["The products of an attack at the N that anchors the inhibitor, with a ligand going to the face's W didn't keep their bonds as DFT relaxed them."], "whole_molecule": {"held_by": "no bond or hydrogen bond, going by distances", "shortest_distances_Å": {"its Cl to an inhibitor's H": 2.88}, "height_of_its_Hf_above_the_undisturbed_layer's_highest_heavy_atom_Å": 2.5, "bader_charge_of_the_bound_molecule_e": -0.03, "binding_energy_eV": {"r²SCAN+rVV10": -0.53, "rev-vdW-DF2": -0.45, "optB88-vdW": -0.63, "spread": "0.18 eV (34%)"}, "vibrations": "estimated", "desorption": {"log10_prefactor_per_second_at_250_C": 16.5, "log10_rate_constant_per_second": {"r²SCAN+rVV10": [11.5, 12.5, 13.1], "rev-vdW-DF2": [12.5, "at once", "at once"], "optB88-vdW": [10.4, 11.5, 12.3], "spread": [2.1, null, null]}}}, "notes_on_the_results": {"doubts": ["The whole precursor also has a lower state between the inhibitors. In r²SCAN+rVV10 it lies at -0.83 eV from the gas, and a held structure on that way in at -0.30. The rates don't wait in it, and so may be too high where it's cool."]}}}, "precursor_on_a_layer_with_one_molecule_missing": {"W(110)": {"cell": "1.48 nm², with 126 atoms in the slab and its layer, 2×2 k-points and a cutoff of 510 eV", "whole_molecule": {"held_by": "bonding of its Hf to the face's W and bonding of its Cl to the face's W", "shortest_distances_Å": {"its Cl to the face's W": 2.53, "its Hf to the face's W": 2.84}, "height_of_its_Hf_above_the_undisturbed_layer's_highest_heavy_atom_Å": -0.7, "bader_charge_of_the_bound_molecule_e": -0.73, "binding_energy_eV": {"r²SCAN+rVV10": -2.48, "rev-vdW-DF2": -2.15, "optB88-vdW": -2.17, "spread": "0.33 eV (13%)"}, "vibrations": "estimated", "desorption": {"log10_prefactor_per_second_at_250_C": 18.3, "log10_rate_constant_per_second": {"r²SCAN+rVV10": [-10.6, -5.0, -1.3], "rev-vdW-DF2": [-6.6, -1.8, 1.4], "optB88-vdW": [-6.8, -2.0, 1.3], "spread": [4.0, 3.2, 2.7]}}}, "reactions": "No further reaction was searched, since in the learned potential the precursor reacts freely with the face itself. The products of scission of its Hf–Cl bond didn't keep their bonds as DFT relaxed them."}}, "comparison": {"about": "These are calculated steps on ideal slabs, and no forecast of whether or where a film grows, even where the methods agree. A rule that we built on such steps called 22 of 50 published cases of selective deposition rightly (44%), where always saying “no selectivity” gets 25. What follows comes from the same states as the rates above. The precursor's uptake is how often an empty site gains it for at least a second. Where the bound molecule stays that long, every collision is assumed to count, less any that a calculated saddle before that state turns back. Otherwise it's the collisions times the chance of its likeliest reaction that leaves its central atom there. It has a range where a product can fall back or carry that atom off, or where the whole molecule, if it ignored its neighbours, would fill most sites but leaves within a second, as the further step that uses that state up takes a second or no time. Where r²SCAN+rVV10 has a by-product leave within that second, its calculated exit is the further step, and gives no range. By our own criterion the inhibitor stays where a lone molecule takes the layer's form within 100 s at 100 Pa, and then can't return to the gas within a second. A form that loses an H to a metal, or an acidic one to a bare metallic nitride's N or a metal's adsorbed O (whose hop to the metal is assumed), stays instead unless it's over 0.2 eV uphill in free energy, with that H adsorbed or gone as H₂ at 0.1 Pa, and always where we lack the H's energy. The layer is then taken to be complete, unless heat removes one of its molecules, or takes one over the top of a scission on a metal (other than a β hydrogen's), within a second, which may only thin it, and the precursor then has no rate. Nor has it where a form that wouldn't last crosses such a top, or loses one of two fragments other than H, sooner than it returns to the gas. Otherwise, where no form stays the surface is taken to be clean, though a few molecules may still break there, and where only another form does, whose layer wasn't calculated, the precursor has no rate. A layer is full by our own cut-off on what a further molecule gains, and a missing molecule's site is as it was before the inhibitor came. Further bonds, cross-links and reactions of a molecule's leftover ligands are left out, and only a few sorts of loss were searched. A form that has given off a by-product is assumed not to return, though on a hydroxylated oxide it might, by taking a neighbouring OH's proton.", "the_inhibitor's_fate": {"W(110)": {"note": "These leave out its decomposition, which has no calculated rate.", "r²SCAN+rVV10": ["stays unless it decomposes", "stays unless it decomposes", "stays unless it decomposes"], "rev-vdW-DF2": ["stays unless it decomposes", "stays unless it decomposes", "stays unless it decomposes"], "optB88-vdW": ["stays unless it decomposes", "stays unless it decomposes", "stays unless it decomposes"]}, "SiO₂": {"r²SCAN+rVV10": ["doesn't stay", "doesn't stay", "doesn't stay"], "rev-vdW-DF2": ["doesn't stay", "doesn't stay", "doesn't stay"], "optB88-vdW": ["doesn't stay", "doesn't stay", "doesn't stay"], "HSE06-D3(BJ)": ["doesn't stay", "doesn't stay", "doesn't stay"], "ωB97M-V": ["reacts too slowly to stay", "doesn't stay", "doesn't stay"]}}, "log10_of_the_precursor's_uptake_on_W(110)_over_that_on_SiO₂": {"without the inhibitor": {"r²SCAN+rVV10": [0.0, 0.0, 0.0], "rev-vdW-DF2": [0.1, 0.4, 1.0], "optB88-vdW": [0.0, 0.0, 0.1], "spread": [0.1, 0.4, 1.0]}}, "at_250_C": {"the inhibitor": "By r²SCAN+rVV10, on W(110) the inhibitor stays unless it decomposes, and on SiO₂ it doesn't stay. On W(110) no rate is given for the layer's loss by heat or H₂O.", "without the inhibitor": "By r²SCAN+rVV10, on W(110) the precursor binds by 3.1 eV and stays, and is assumed to be taken up at every collision, which is an upper limit, as any barrier on its way in is left out. On SiO₂ the precursor is taken up by reacting (O–H* + HfCl₄ → O–HfCl₃* + HCl), at about 10^4 s⁻¹. Its calculated uptake is within tenfold on the two by all 3 methods. It's over 1 s⁻¹ on both by all 3 methods."}}}